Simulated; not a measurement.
{"formula": "Mg6ZnFeO8", "space_group": "Cmmm", "property": "refractive index and optical absorption", "method": {"name": "r²SCAN+U by independent particles, moved to HSE06's gap, without excitons, local fields, phonons or spin–orbit coupling", "program": "dft", "known_error": "We have no test on magnets, and in our tests on 54 other crystals with direct gaps over 1.2 eV, it missed the refractive index measured below the gap by 3% on average."}, "notes": ["In a magnet one shift for all transitions is crude, and those within an ion's own shell, which colour many such crystals, are missing.", "The onsets share the error of HSE06's gap. In our tests on 44 magnetic insulators of 3d metals, HSE06 missed the measured gap, mostly an edge of absorption, by 0.7 eV on average, and was usually too wide.", "The remaining notes are on the crystal's structure and ground state.", "In our tests on oxides, the gap in r²SCAN with a U missed measured ones by 0.5 eV on average, and was about as often too wide as too narrow.", "r²SCAN+U can choose the wrong magnetic order, or give one to a crystal that really has none.", "With a U, an order of the d orbitals can distort a crystal far more than it really does."], "caution": "The crystal's structure or ground state is in some doubt; see the notes after the results.", "values": {"refractive_index_at_long_wavelengths": 1.82, "electronic_permittivity": 3.33, "refractive_index_at_589_nm": 1.85, "refractive_index_at_589_nm_by_polarisation": {"along a": 1.86, "along b": 1.85, "along c": 1.85}, "birefringence_at_long_wavelengths": 0.009, "birefringence_at_589_nm": 0.011, "abbe_number": 40, "onset_of_direct_absorption_at_1_per_μm_eV": 4.58, "onset_above_band_gap_eV": 1.62, "onset_of_direct_absorption_at_10_per_μm_eV": 5.51, "direct_absorption_at_589_nm_per_μm": 0, "efficiency_of_an_ideal_solar_cell_0.5_μm_thick_by_direct_absorption_percent": 0.1}, "structure": {"cell": {"a": 5.967, "b": 5.992, "c": 8.492}, "sites": [["Mg", "2a", 0, 0, 0], ["Mg", "2d", 0, 0, 0.5], ["Mg", "8m", 0.25, 0.25, 0.2483], ["Zn", "2b", 0.5, 0, 0], ["Fe", "2c", 0.5, 0, 0.5], ["O", "4e", 0.25, 0.25, 0], ["O", "4f", 0.25, 0.25, 0.5], ["O", "4k", 0, 0, 0.2505], ["O", "4l", 0, 0.5, 0.2463]], "relaxed_in": "r²SCAN+U (U = 2.5 eV on Fe)", "starting_structure": "a calculated one from the Materials Project"}, "ground_state": {"method": "r²SCAN+U", "program": "dft", "energy_above_hull_meV_per_atom": 20, "magnetic_order": "antiferromagnetic"}, "notes_on_the_results": {"notes": ["Every transition is moved up by 0.44 eV, which makes the least direct gap 2.97 eV, as in HSE06. That is also its band gap. The calculated cell, of 32 atoms, is nearly 16 copies of a smaller one, whose bands it folds together, so the least direct gap here may be an indirect gap of that smaller cell.", "The transition across r²SCAN+U's least direct gap is forbidden or nearly so: its Kane energy 2|p|²/m is under 0.01 eV. The first transition at that point whose mean Kane energy is 1 eV or more lies 2.32 eV higher.", "Direct absorption that is under 1 per μm, but can still matter in a thick piece, begins at the least direct gap of 2.97 eV.", "Some polarisation reaches 1 per μm at 4.39 eV, and at 4.79 eV all of them do, a spread of 0.39 eV. By axis, it is first reached at 4.68 eV along a, 4.79 eV along b and 4.39 eV along c.", "Up to 10 eV, the mean ε₂, smoothed by 0.1 eV, has peaks of 1.9 at 6.0 eV and 2.5 at 7.8 eV.", "Sunlight (AM1.5G) offers 2.1 mA/cm² above the band gap of 2.97 eV, of which a film 500 nm thick on a mirror, with no reflection at its front, absorbs 0.0. With only the radiative loss of a perfect absorber with that gap, a film's efficiency would be 0.1%.", "The remaining notes are on the crystal's structure and ground state.", "The crystal's structure is within 0.1 Å of space group P4/mmm.", "The crystal's relaxation began in space group P4/mmm with 16 atoms in the primitive cell, and didn't keep that symmetry.", "The lowest calculated mixture of competing phases rests on the fitted energy of Fe, with which that metal's compounds are usually off by 0.1 eV for each of its atoms, and seldom by over 0.3. Alloys and other metal-rich compounds of Fe are left out in r²SCAN+U, and one of them might lower the mixture."]}, "run_times": {"this_property": ["HSE06 single point with band energies, 2 runs (32 atoms, 24 k-points, bands at 5 k-points, spin-polarised): 36 to 38 s each on 16 vCPUs (AMD EPYC).", "PBEsol+U single point, 2 runs (32 atoms, 8 k-points, spin-polarised): 10 s each on 4 vCPUs (AMD EPYC).", "PBEsol+U search for the lowest filling of the orbitals (32 atoms, 8 k-points, spin-polarised, light settings): 2.6 min on 4 vCPUs (AMD EPYC).", "r²SCAN+U single point with independent-particle optics (32 atoms, 150 k-points, 75-point k-mesh for the optics, 222 bands, k·p interpolation between the k-points, spin-polarised): 71 s on 16 vCPUs (AMD EPYC).", "r²SCAN+U single point with independent-particle optics (32 atoms, 150 k-points, 1 k-point for the optics, 55 empty bands, spin-polarised): 49 s on 16 vCPUs (AMD EPYC).", "Together these used 63 vCPU-minutes."]}}